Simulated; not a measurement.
{"formula": "Bi2(SO4)3", "space_group": "C2/c", "property": "spin–orbit splittings at the band edges", "method": {"name": "r²SCAN with spin–orbit coupling", "program": "dft", "known_error": "In our tests on 11 semiconductors with no atom heavier than tellurium, r²SCAN's split-off energies were typically 5% under the measured ones (in Carrier and Wei, arXiv:cond-mat/0403409), while its gaps are usually too narrow, and its spin splittings have had only one test against measurement (Sakano et al., arXiv:1205.3005)."}, "notes": ["The bands, and so the gap, were made self-consistent with spin–orbit coupling, with no atom moved.", "The crystal has an inversion, which with time reversal keeps every level twofold, so no band's spins are split.", "Coordinates of k are in the reciprocal axes of the conventional cell.", "The remaining notes are on the crystal's structure and ground state.", "A crystal with this formula and space group has been made, but this one began from another, predicted structure, and needn't have the same arrangement of atoms.", "With spin–orbit coupling a gap in r²SCAN is usually too narrow, so it needn't be nearer the real one than the gap without."], "caution": "The crystal's structure or ground state is in some doubt; see the notes after the results.", "values": {"r²SCAN_gap_without_the_coupling_eV": 4.83, "r²SCAN_gap_with_the_coupling_eV": 3.73, "valence_top_at": "zone-boundary point k = (1, 0, 0)", "conduction_bottom_at": "Γ", "valence_spin_splitting_meV": 0, "valence_spin_splitting_coefficient_α_eV_Å": 0, "conduction_spin_splitting_meV": 0, "conduction_spin_splitting_coefficient_α_eV_Å": 0}, "structure": {"cell": {"a": 15.853, "b": 9.142, "c": 8.698, "beta": 125.31}, "sites": [["Bi", "8f", 0.1162, 0.2584, 0.0415], ["S", "4e", 0, 0.4146, 0.25], ["S", "8f", 0.1555, 0.1113, 0.7481], ["O", "8f", 0.0692, 0.2155, 0.6932], ["O", "8f", 0.0711, 0.319, 0.2367], ["O", "8f", 0.0615, 0.4956, 0.9214], ["O", "8f", 0.1108, 0.0291, 0.1541], ["O", "8f", 0.2213, 0.1726, 0.6934], ["O", "8f", 0.2182, 0.0982, 0.9557]], "relaxed_in": "r²SCAN", "starting_structure": "a calculated one from the Materials Project"}, "ground_state": {"method": "r²SCAN", "program": "dft", "energy_above_hull_meV_per_atom": 24, "magnetic_order": "none"}, "notes_on_the_results": {"notes": ["Without the coupling, neither edge is a threefold level that lies clear of the other bands, so no split-off energy is given.", "The remaining notes are on the crystal's structure and ground state.", "The crystal's relaxation moved far from the starting structure.", "The crystal lies 24 meV per atom above another structure of this formula, one from the Materials Project in space group C2/c too but with its atoms arranged differently.", "Without spin–orbit coupling, a wide gap in r²SCAN of an oxide of Bi is typically within about 10% of the measured edge of absorption."]}, "run_times": {"this_property": ["r²SCAN+SOC single point with band energies (34 atoms, 24 k-points, with a search for the band edges over many further k-points): 17 s on 16 vCPUs (AMD EPYC)."]}}